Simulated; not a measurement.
{"formula": "Ba2MnRuO6", "space_group": "C2/m", "property": "band gap and magnetic moments under pressure", "method": {"name": "r²SCAN+U (U = 1.7 eV on Mn), from cells of slightly less and more volume with the shape and atoms relaxed, at 0 K", "program": "dft", "known_error": "In our tests of r²SCAN on nine mostly stiff crystals without moments, the gap's dE/d ln V was on average 1.0 eV from the measured one and its dE/dP 7 meV per GPa, though a soft crystal's error per GPa can be many times that, and those tests say nothing of a magnet's slopes."}, "notes": ["The remaining notes are on the crystal's structure and ground state.", "r²SCAN+U can choose the wrong magnetic order, or give one to a crystal that really has none."], "caution": "Some of these results are doubtful; see the notes after them.", "structure": {"cell": {"a": 9.968, "b": 5.705, "c": 14.083, "beta": 92.29}, "sites": [["Ba", "4i", -0.0023, 0, 0.2495], ["Ba", "4i", 0.3301, 0, 0.0909], ["Ba", "4i", 0.3328, 0, 0.4069], ["Mn", "2a", 0, 0, 0], ["Mn", "4i", 0.336, 0, 0.6524], ["Ru", "2c", 0, 0, 0.5], ["Ru", "4i", 0.3353, 0, 0.8423], ["O", "4i", 0.1682, 0, 0.5802], ["O", "4i", 0.1844, 0, 0.9208], ["O", "4i", 0.4805, 0, 0.744], ["O", "8j", 0.0737, 0.2452, 0.0831], ["O", "8j", 0.0785, 0.2411, 0.4209], ["O", "8j", 0.2428, 0.2716, 0.2452]], "relaxed_in": "r²SCAN+U (U = 1.7 eV on Mn)", "starting_structure": "a calculated one from the Materials Project"}, "values": {"gap_slope_with_pressure_meV_per_GPa": -12.8, "gap_slope_with_log_volume_eV": 1.66, "least_direct_gap_slope_with_log_volume_eV": 1.68, "log_moment_slope_with_log_volume": 0.48, "hydrostatic_bulk_modulus_GPa": 130}, "ground_state": {"method": "r²SCAN+U", "program": "dft", "energy_above_hull_meV_per_atom": 0, "band_gap_eV": 0.34, "magnetic_order": "ferrimagnetic"}, "notes_on_the_results": {"notes": ["With 1% less and more volume (steps of 0.01 in ln V), and the shape and atoms relaxed, in the same magnetic order, the pressure changes by +1.33 and −1.26 GPa, which is a bulk modulus of 130 GPa. Each 1% of volume changes a by 0.37%, b by 0.32% and c by 0.32%, and the angles too.", "The r²SCAN+U gap changes by −17 meV when squeezed and by +17 meV when stretched, so dE/d ln V is 1.66 eV and dE/dP is −12.8 meV per GPa.", "The least direct gap changes by −17 meV when squeezed and by +17 meV when stretched, so its dE/d ln V is 1.68 eV and its dE/dP is −13.0 meV per GPa.", "The integral of the spin density's size, which is 0.66 μB per atom, changes by −0.48% when squeezed and by +0.47% when stretched, so d ln m/d ln V is 0.48. The net moment doesn't change.", "Its elastic constants didn't settle whether the structure is mechanically stable, and these results are for it with its symmetry kept.", "The remaining notes are on the crystal's structure and ground state.", "Started from a learned potential's guess instead, DFT relaxes the crystal into another form, with space group Cm and 13.45 Å³ per atom, which is 5 meV per atom lower, and which the energy above the hull doesn't count.", "The crystal has moments on Ru, which has no U, and in our tests on such compounds the gap in r²SCAN+U was typically a third of HSE06's.", "The ground state leaves out spin–orbit coupling, which is strong on Ru, and can change or remove the moments, and with them the order and any gap."]}, "run_times": {"this_property": ["r²SCAN+U relaxation in a fixed cell, 7 runs (30 atoms, 120 k-points, spin-polarised): from 45 s (1 step) to 5.5 min (8 steps) on 16 vCPUs (AMD EPYC), summing to 14 min.", "r²SCAN+U single point with band energies, 3 runs (30 atoms, 120 k-points, bands at 34 k-points, spin-polarised): 32 to 36 s each on 16 vCPUs (AMD EPYC), summing to 1.7 min.", "Together these used 4.1 vCPU-hours."]}}